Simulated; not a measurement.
{"formula": "Y4PtPS2", "space_group": "P2/m", "property": "optical response and colour of a metal", "method": {"name": "r²SCAN", "program": "dft", "known_error": "In our tests on 21 metals, its reflectance near 633 nm missed the measured one by 4 percentage points in the median, but by 19 to 28 in copper, TiN and AuAl₂, and in an earlier test by 38 in VN."}, "notes": ["The spectrum is that of independent particles, without local fields or spin–orbit coupling. The free electrons' damping isn't calculated, but taken as 0.1 eV. The transitions between bands are smeared by 0.1 eV, and their lifetimes, which would smooth peaks and dips, are left out.", "A reflectance is a flat surface's at normal incidence, and the colour is that of its mirror reflection in daylight. They and ε are means over polarisations. The film is free-standing and has that mean ε, and the sunlight is AM1.5G. The sphere is far smaller than the wavelength, and a value for a range is a mean over photon energy. The dip is the lowest clear local minimum from 390 to 750 nm, and its place is only rough.", "The lowest plasmon is taken as the first energy at which ε₁ rises through zero with an ε₂ under 2, or under 5 if that zero is sharp. The strongest peak of energy loss can lie far higher."], "structure": {"cell": {"a": 6.902, "b": 3.959, "c": 6.988, "beta": 109.07}, "sites": [["Y", "2m", 0.2536, 0, 0.7548], ["Y", "2n", 0.2487, 0.5, 0.2463], ["Pt", "1a", 0, 0, 0], ["P", "1e", 0.5, 0.5, 0], ["S", "1f", 0, 0.5, 0.5], ["S", "1g", 0.5, 0, 0.5]], "relaxed_in": "r²SCAN", "starting_structure": "a calculated one from the Alexandria database"}, "values": {"unscreened_plasma_energy_of_free_electrons_eV": 2.71, "least_unscreened_plasma_energy_over_polarisations_eV": 2.31, "polarisation_of_plasmon_and_onset": "in the direction in which the crystal conducts best", "lowest_plasmon_eV": 1.87, "interband_onset_eV": null, "width_of_clear_window_above_plasmon_eV": 0.0, "reflectance_percent": {"450 nm": 30, "550 nm": 26, "633 nm": 19, "650 nm": 20}, "permittivity_at_633_nm": {"ε1": 3.7, "ε2": 3.6}, "dip_in_reflectance": {"wavelength_nm": 640, "reflectance_percent": 19}, "interband_ε2": {"0.5 eV": 49, "0.75 eV": 30, "1 eV": 15, "1.25 eV": 7.3, "1.5 eV": 6.3, "2 eV": 3.6, "3 eV": 7.5, "5 eV": 7.2}, "colour_CIELAB": {"L*": 58, "a*": -8, "b*": -8, "C*": 11}, "sunlight_absorbed_by_an_opaque_piece_percent": 58, "daylight_through_a_10_nm_film_percent": 58, "width_of_hyperbolic_range_eV": 0.0, "absorption_of_a_small_sphere_in_water_um2_per_um3": {"400 to 700 nm": 14, "700 to 1350 nm": 16}, "mean_interband_ε2_from_800_to_2500_nm": 19}, "ground_state": {"method": "r²SCAN", "program": "dft", "energy_above_hull_meV_per_atom": 86, "magnetic_order": "none"}, "notes_on_the_results": {"notes": ["The free electrons' plasma energy is 2.71 eV (2.9 along b, 2.8 at 48° from a and 2.3 at 29° from c). The plasmon is given for light polarised in the direction in which the crystal conducts best. With the transitions between bands, the lowest plasmon lies at 1.87 eV, where that polarisation's ε₁ rises through zero and ε₂, with the free electrons' part, is 3.5. With such a loss a zero counts only if its width is under a fifth of its energy, and this one's width is 0.29 eV, which depends on the assumed damping.", "Up to 8 eV, the mean ε₂ of the transitions between bands has local peaks of 8.2 at 2.6 eV and 8.7 at 5.3 eV. For light polarised in the direction in which the crystal conducts best, the ε₂ of the transitions between bands is already over 1 at 0.3 eV, the lowest energy that is looked at, so no onset is given. It is over 1 at the plasmon, so no clear window, in which it would stay under 1, opens there.", "At 633 nm, depending on the polarisation, the reflectance runs from 17 to 23%, a contrast of 6 points.", "Between 0.5 and 5 eV, a small sphere of it in water absorbs with its most prominent peak at 1.52 eV, where its cross-section for each volume is 23 μm² per μm³ and ε is −2.4 + 4.2i for the polarisation that absorbs most. By 5 eV that cross-section has risen further, to 38. The sphere's plasmon needs ε₁ near −3.5 and a small ε₂.", "From 6.23 eV to 7.32 eV, ε₁ is negative for one polarisation and positive for another, and that is the widest of several such stretches. But to count as hyperbolic it has to be larger in size than ε₂ in both, and no such range is 0.05 eV wide. Within that stretch it comes nearest at 6.40 eV, where ε is −0.81 + 7.3i at 18° from a and 1.2 + 7.7i at 37° from c."]}, "run_times": {"this_property": ["r²SCAN single point with independent-particle optics (8 atoms, 336 k-points, 168-point k-mesh for the optics, 118 bands, k·p interpolation between the k-points): 75 s on 4 vCPUs (AMD EPYC)."]}}